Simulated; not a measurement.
{"formula": "AlBr3", "space_group": "C2/m", "property": "spin–orbit splittings at the band edges", "method": {"name": "r²SCAN with spin–orbit coupling", "program": "dft", "known_error": "In our tests on 11 semiconductors with no atom heavier than tellurium, r²SCAN's split-off energies were typically 5% under the measured ones (in Carrier and Wei, arXiv:cond-mat/0403409), while its gaps are usually too narrow, and its spin splittings have had only one test against measurement (Sakano et al., arXiv:1205.3005)."}, "notes": ["The bands, and so the gap, were made self-consistent with spin–orbit coupling, with no atom moved.", "The crystal has an inversion, which with time reversal keeps every level twofold, so no band's spins are split.", "Coordinates of k are in the reciprocal axes of the conventional cell.", "The remaining notes are on the crystal's structure and ground state.", "The gap of a halide in r²SCAN+rVV10 is typically 25 to 35% too narrow, by our tests."], "values": {"r²SCAN_gap_without_the_coupling_eV": 4.17, "r²SCAN_gap_with_the_coupling_eV": 4.14, "valence_top_at": "near k = (0, 0.99, 0.01)", "conduction_bottom_at": "zone-boundary point k = (0.5, 0.5, −0.5)", "valence_spin_splitting_meV": 0, "valence_spin_splitting_coefficient_α_eV_Å": 0, "conduction_spin_splitting_meV": 0, "conduction_spin_splitting_coefficient_α_eV_Å": 0}, "structure": {"cell": {"a": 6.33, "b": 10.959, "c": 6.531, "beta": 108.32}, "sites": [["Al", "4g", 0, 0.1666, 0], ["Br", "4i", 0.2203, 0, 0.2332], ["Br", "8j", 0.2517, 0.3232, 0.2309]], "relaxed_in": "r²SCAN+rVV10", "starting_structure": "a calculated one from the Alexandria database"}, "ground_state": {"method": "r²SCAN+rVV10", "program": "dft", "energy_above_hull_meV_per_atom": 0, "magnetic_order": "none"}, "notes_on_the_results": {"notes": ["Without the coupling, neither edge is a threefold level that lies clear of the other bands, so no split-off energy is given."]}, "run_times": {"this_property": ["r²SCAN single point, 2 runs (8 atoms): 6 s (45 k-points) and 12 s (192 k-points) on 4 vCPUs (Intel Xeon).", "r²SCAN single point with band energies, 2 runs (8 atoms, 45 k-points): 6 s (bands at 12 k-points) and 12 s (bands at 85 k-points) on 4 vCPUs (Intel Xeon).", "r²SCAN+SOC single point with band energies (8 atoms, 45 k-points, with a search for the band edges over many further k-points): 14 s on 16 vCPUs (Intel Xeon).", "Together these used 6.1 vCPU-minutes."]}}